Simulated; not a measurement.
{"material": "amorphous InGaZnO₄", "defect": "P in place of Ga", "method": "These results are calculated by density functional theory, in the hybrid HSE06 unless a key names another functional. The film is modelled by 6 periodic cells, with no surface, which were chosen from 8 for a low energy and a wide gap. First the learned potential PET-MAD-S 1.6 quenched them from the melt at about 60 K/ps, with springs to keep hot anions from pairing. r²SCAN then aged each by keeping whichever of over 100 local disturbances lowered it, and r²SCAN+rVV10 relaxed it to zero stress. Plain r²SCAN then relaxed its atoms once more. Each site is a random Ga atom of a cell. The film only relaxes about the defect, and isn't melted or annealed with it, so an impurity that was there during growth may be bonded otherwise. Our plane-wave PAW DFT code relaxed each charge at fixed volume and spin, first in r²SCAN (500 eV) from distorted starts and from the neighbouring charges' structures, and then in HSE06 (450 eV) from the best of those, at the k-point (¼, ¼, ¼), with Γ too for the band edges. Spin–orbit coupling and zero-point motion are left out. Charged cells have Kumagai and Oba's correction, and vertical levels that of Gake et al., both in our own code, with the film's dielectric constants from perturbation theory in r²SCAN, at Γ in one to three of its cells. A carrier that is trapped away from the defect gets a point charge of its own, even in a neutral cell. Where such a neutral has one pair and no spin, the defect's point charge is shifted by the dipole of the ions' moves. With a distant carrier the correction is rough, and can be off by more than the error stated below.", "known_error": "In our tests, mostly on vacancies, H and main-group guests in oxides and nitrides, a site's thermodynamic level in HSE06 moved by 0.05 eV in VASP at the same structures (root mean square), by 0.2 in a cell four times as large, and by 0.2 with 60% more starts, which moved a mean of six sites by 0.1. Most hardly moved, and a few by 1 eV or more. Those starts moved HSE06's vertical levels by 0.4 eV, and formation energies in both HSE06 and r²SCAN by 0.2, apart from two sites in Si₃N₄. Where we compared them, HSE06's gaps of such cells lay from about 1.5 eV under measured ones (SiO₂ and AlN) to about 1 over (Nb₂O₅), so whether a level near an edge is in a real film's gap isn't settled.", "check_against_measurements": "In HSE06, eleven vertical levels in amorphous oxides were 0.9 eV from measured absorption, photoemission and detrapping energies (root mean square), which misses our bar of 0.6, though an absorption also has the attraction that these leave out. The error in a change was 1.2 eV, against 2.1 for predicting none. HSE06's thermodynamic levels in two silicate glasses failed against redox potentials in melts: under 80% of pairs were in order, and changes were worse than predicting none. A melt compensates each charge and these cells don't, and the errors follow the defect's charge, by about 1 eV for each unit.", "definitions": "A level is the Fermi level at which two relaxed charges are equal in energy, whatever barrier lies between them. A vertical level keeps the atoms of its first charge, and has no attraction between electron and hole. Each method's edges are its own highest filled and lowest empty levels of the same cell with nothing added. They can be tail states, and they and the film's own traps can lie on the miscoordinated atoms that a fast quench leaves. U is the level at which a charge gains an electron less that at which it loses one. It is given only at sites where every carrier is on or beside the defect, and the spin on the P changes in both steps with no bond between anions made or broken, so its mean needn't be the difference of the mean levels. A carrier counts as spread if under about half of it lies in a sphere of 15 atoms' volume. So small a cell can't hold a shallow, hydrogen-like state. A state with no unpaired electron is spin-restricted. Each method has its own state of each charge, which is the lowest that it found before any correction, except that one with a spread carrier has to be 0.7 eV lower to count, and one with a carrier trapped elsewhere 0.5 eV. Charges that weren't tried can be lower, as the film itself can trap further carriers. A bond is any contact within 0.45 Å of the covalent radii's sum that no third atom bridges at over 80°. But two cations, or two anions, that have two N or O neighbours in common count as bonded only if they share a filled orbital near the gap. Formation energies have the Fermi level at the method's own valence edge, and exchange atoms with black P and α-Ga. They leave out what the glass itself gained, where undoing the defect shows a gain. If the P held all the change, its formal valence would be the charge plus 3. An atom's spin or share is that in its Voronoi cell. Where a state lists contacts between the film's cations, two that have an N or O neighbour in common appear only if they share a filled orbital near the gap. A real bond can be missing from that list.", "charges_tried": ["+2", "+1", "0", "−1"], "site": "2 of 6", "place_angstrom": [1.26, 4.55, 8.1], "bonds_of_the_Ga_that_was_there_in_r2scan": "O at 1.83, O at 1.85, O at 1.87, O at 2.01, O at 2.02 Å", "the_host_cells_atoms_by_number_of_bonds_in_r2scan": {"Ga": {"4": 6, "5": 8, "6": 1}, "In": {"5": 10, "6": 5}, "O": {"3": 24, "4": 36}, "Zn": {"4": 9, "5": 6}}, "structure_before_relaxing_made_from_the_r2scan_host": {"lattice_angstrom": [[10.762, 0.066, 0.097], [0.063, 10.805, 0.177], [0.095, 0.18, 10.939]], "positions_angstrom": {"Ga1": [2.59, 1.94, 9.95], "Ga2": [9.46, 5.18, 1.3], "Ga3": [8.39, 5.13, 3.94], "Ga4": [6.29, 9.72, 11.12], "Ga5": [4.01, 0.73, 1.12], "Ga6": [6.74, 2.55, 2.58], "Ga7": [10.68, 6.8, 5.81], "Ga8": [8.2, 8.57, 4.91], "Ga9": [0.87, 7.82, 10.65], "Ga10": [3.27, 10.95, 4.59], "Ga11": [10.82, 9.31, 8.26], "Ga12": [5.03, 8.96, 6.16], "Ga13": [10.84, 10.17, 5.41], "Ga14": [7.65, 3.0, 7.92], "In15": [9.28, 6.02, 9.02], "In16": [0.11, 2.49, 3.29], "In17": [4.53, 4.32, 8.61], "In18": [1.58, 4.73, 0.12], "In19": [3.79, 6.86, 1.08], "In20": [5.02, 1.25, 7.4], "In21": [2.47, 7.81, 7.76], "In22": [6.45, 4.66, 0.59], "In23": [7.12, 6.26, 6.6], "In24": [5.58, 7.35, 9.18], "In25": [9.94, 1.98, 0.24], "In26": [10.5, 1.49, 8.12], "In27": [7.66, 9.73, 8.04], "In28": [9.11, 10.71, 2.88], "In29": [1.54, -0.77, 1.87], "O30": [0.79, 1.58, 9.8], "O31": [6.65, 2.2, 6.33], "O32": [8.01, 4.81, 7.81], "O33": [10.56, 5.55, 7.14], "O34": [3.7, 5.92, 4.23], "O35": [1.93, 3.27, 3.97], "O36": [2.5, 5.78, 7.56], "O37": [8.74, 2.41, 9.47], "O38": [5.19, 3.3, 3.35], "O39": [0.21, 6.23, 1.0], "O40": [3.24, 0.99, 2.78], "O41": [0.17, 4.73, 9.59], "O42": [0.91, 6.65, 4.17], "O43": [9.47, 10.35, 9.03], "O44": [1.7, 10.01, 4.28], "O45": [2.45, 6.85, 10.43], "O46": [6.78, 5.02, 4.88], "O47": [5.78, 6.3, 1.88], "O48": [5.98, 2.78, 8.81], "O49": [10.55, 3.63, 1.44], "O50": [3.52, 1.16, 5.84], "O51": [9.92, 0.97, 4.46], "O52": [4.34, 8.73, 8.19], "O53": [4.11, 3.74, 6.53], "O54": [4.89, 8.53, 10.82], "O55": [5.25, 6.01, 7.52], "O56": [10.02, 9.07, 4.0], "O57": [6.51, 7.97, 5.59], "O58": [0.98, 3.03, 7.03], "O59": [4.65, 9.75, 4.46], "O60": [8.87, 6.41, 2.65], "O61": [7.66, 8.47, 0.38], "O62": [3.41, 2.37, 0.53], "O63": [7.3, 1.08, 3.52], "O64": [8.87, 6.82, 5.34], "O65": [8.54, 0.46, 0.73], "O66": [9.07, 2.29, 6.86], "O67": [7.85, 4.05, 2.41], "O68": [2.81, 10.54, 0.41], "O69": [7.53, 7.61, 8.38], "O70": [5.66, 10.69, 1.51], "O71": [9.84, 4.11, 4.41], "O72": [6.04, 10.35, 6.89], "O73": [6.3, 2.59, 0.79], "O74": [10.92, 0.94, 1.97], "O75": [0.5, 8.24, 6.59], "O76": [1.64, 9.1, 9.21], "O77": [10.29, 7.79, 9.43], "O78": [2.63, 3.78, 9.35], "O79": [3.59, 0.92, 8.82], "O80": [8.37, 5.52, 10.86], "O81": [0.57, 10.71, 7.01], "O82": [2.87, 4.91, 1.76], "O83": [3.44, 7.96, 5.93], "O84": [5.09, 5.59, 10.27], "O85": [6.61, 10.75, 9.64], "O86": [8.71, 9.92, 6.14], "O87": [10.83, 8.96, 1.07], "O88": [7.55, 9.1, 3.23], "O89": [2.63, 8.15, 2.28], "Zn90": [9.31, 9.74, 10.92], "Zn91": [3.38, 3.04, 2.48], "Zn92": [2.5, 2.79, 5.85], "Zn93": [7.36, 7.53, 2.01], "Zn94": [2.01, 5.19, 3.55], "Zn95": [7.1, 1.61, 10.35], "Zn96": [2.75, 7.88, 4.16], "Zn97": [6.07, 10.35, 3.41], "Zn98": [5.56, 3.35, 5.28], "Zn99": [5.35, 5.39, 3.52], "Zn100": [10.04, 3.86, 6.28], "Zn101": [10.63, 7.55, 2.73], "Zn102": [8.13, 1.13, 5.47], "Zn103": [3.49, 9.87, 9.66], "Zn104": [3.84, 5.79, 6.11], "P105": [1.26, 4.55, 8.1]}}, "gap_in_hse06_ev": 2.61, "gap_in_r2scan_ev": 1.39, "levels": [{"charges": "+2/+1", "above_valence_edge_in_hse06_ev": null, "below_conduction_edge_in_hse06_ev": null, "notes_on_hse06": ["Here there is no value, as a carrier is spread over the cell at charge +1."]}, {"charges": "+1/0", "above_valence_edge_in_hse06_ev": null, "below_conduction_edge_in_hse06_ev": null, "notes_on_hse06": ["Here there is no value, as a carrier is spread over the cell at charge +1 and 0."]}, {"charges": "0/−1", "above_valence_edge_in_hse06_ev": null, "below_conduction_edge_in_hse06_ev": null, "notes_on_hse06": ["Here there is no value, as a carrier is spread over the cell at charge 0 and −1."]}], "states_in_hse06": [{"charge": "+2", "unpaired_electrons": 0, "lowest_of_the_charges_tried_at_fermi_levels": "throughout the gap", "formation_energy_in_r2scan_ev": -3.51, "correction_included_in_hse06_ev": 0.48, "bonds_of_the_added_P": "O at 1.53, O at 1.54, O at 1.54, O at 1.58 Å", "unpaired_electrons_tried_in_either_method": [0], "starts": {"HSE06": 1, "r²SCAN": 6}, "largest_force_ev_per_angstrom": 0.028, "relaxed_positions_of_atoms_that_moved_over_0.15_angstrom": {"Ga7": [10.68, 7.02, 5.59], "In15": [9.09, 6.18, 9.07], "In18": [1.73, 4.77, -0.04], "O32": [8.22, 4.82, 7.64], "O33": [10.74, 5.57, 6.83], "O36": [2.28, 5.69, 7.56], "O39": [0.23, 6.09, 0.72], "O41": [0.31, 4.91, 9.06], "O42": [0.92, 6.71, 4.0], "O58": [1.13, 3.4, 7.13], "O80": [8.4, 5.37, 10.8], "Zn92": [2.56, 2.91, 5.77], "Zn100": [9.69, 3.99, 6.22], "P105": [1.02, 4.82, 7.7]}}, {"charge": "+1", "unpaired_electrons": 1, "carriers": "some spread over the cell", "bonds_of_the_added_P": "O at 1.53, O at 1.54, O at 1.54, O at 1.58 Å", "atoms_with_most_spin": [{"atom": "In16", "spin": 0.03, "from_the_added_atom_angstrom": 5.1, "bonds": "O at 2.08, O at 2.13, O at 2.13, O at 2.16, O at 2.25 Å"}], "unpaired_electrons_tried_in_either_method": [1], "starts": {"HSE06": 3, "r²SCAN": 12}, "largest_force_ev_per_angstrom": 0.016, "relaxed_positions_of_atoms_that_moved_over_0.15_angstrom": {"Ga7": [10.69, 7.01, 5.59], "In15": [9.09, 6.18, 9.06], "In18": [1.71, 4.74, -0.03], "O32": [8.22, 4.8, 7.63], "O33": [10.75, 5.55, 6.81], "O36": [2.28, 5.67, 7.56], "O39": [0.22, 6.1, 0.73], "O41": [0.3, 4.9, 9.05], "O42": [0.92, 6.71, 4.0], "O58": [1.13, 3.38, 7.13], "O80": [8.4, 5.36, 10.79], "Zn92": [2.57, 2.9, 5.78], "Zn100": [9.67, 3.99, 6.22], "P105": [1.02, 4.81, 7.7]}}, {"charge": "0", "unpaired_electrons": 0, "carriers": "some spread over the cell", "bonds_of_the_added_P": "O at 1.53, O at 1.54, O at 1.54, O at 1.57 Å", "unpaired_electrons_tried_in_either_method": [0, 2], "starts": {"HSE06": 2, "r²SCAN": 19}, "largest_force_ev_per_angstrom": 0.019, "relaxed_positions_of_atoms_that_moved_over_0.15_angstrom": {"Ga7": [10.69, 7.01, 5.6], "In15": [9.08, 6.17, 9.06], "In18": [1.68, 4.73, -0.01], "O32": [8.22, 4.79, 7.62], "O33": [10.76, 5.52, 6.79], "O36": [2.28, 5.65, 7.56], "O39": [0.21, 6.12, 0.74], "O41": [0.29, 4.89, 9.04], "O42": [0.92, 6.72, 4.0], "O58": [1.13, 3.36, 7.15], "O80": [8.39, 5.36, 10.79], "O83": [3.43, 7.82, 5.98], "Zn100": [9.64, 3.98, 6.21], "P105": [1.01, 4.79, 7.7]}}, {"charge": "−1", "unpaired_electrons": 1, "carriers": "some spread over the cell", "bonds_of_the_added_P": "O at 1.52, O at 1.55, O at 1.55, O at 1.57 Å", "atoms_with_most_spin": [{"atom": "In18", "spin": 0.33, "from_the_added_atom_angstrom": 3.1, "bonds": "O at 2.13, O at 2.19, O at 2.38, O at 2.46 Å"}], "other_minima": [{"uncorrected_energy_over_this_in_hse06_ev": 0.17, "unpaired_electrons": 1}, {"uncorrected_energy_over_this_in_hse06_ev": 0.34, "unpaired_electrons": 1}], "unpaired_electrons_tried_in_either_method": [1], "starts": {"HSE06": 3, "r²SCAN": 17}, "largest_force_ev_per_angstrom": 0.028, "relaxed_positions_of_atoms_that_moved_over_0.15_angstrom": {"Ga1": [2.58, 1.79, 10.02], "Ga7": [10.54, 6.89, 5.73], "Ga12": [4.92, 8.91, 6.3], "In17": [4.8, 4.28, 8.6], "In18": [1.67, 4.54, 0.33], "In21": [2.76, 7.52, 8.21], "In24": [5.79, 7.34, 9.34], "In26": [10.35, 1.35, 8.19], "O32": [7.78, 4.8, 7.91], "O33": [10.26, 5.68, 7.04], "O34": [3.7, 6.06, 4.28], "O36": [2.18, 5.6, 7.5], "O41": [0.46, 4.65, 9.17], "O49": [10.34, 3.55, 1.52], "O52": [4.5, 8.67, 8.31], "O55": [5.14, 6.1, 7.61], "O58": [1.15, 3.34, 7.08], "O59": [4.52, 9.68, 4.57], "O64": [8.72, 6.85, 5.19], "O75": [0.21, 8.39, 6.42], "O77": [10.42, 7.68, 9.35], "O78": [2.74, 3.69, 8.98], "O80": [8.5, 5.41, 10.75], "O82": [3.04, 5.02, 1.88], "O83": [3.28, 7.91, 6.19], "Zn92": [2.63, 2.92, 5.74], "Zn96": [2.7, 7.98, 4.29], "P105": [1.57, 4.35, 8.18]}}]}